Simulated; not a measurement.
{"material": "amorphous Sm₀.₇Mg₀.₃O₁.₃₅ on GaN", "family": "amorphous insulators on GaN and silicon carbide", "design": {"channel": "GaN", "host": "Sm", "guest": "Mg", "share": 0.3, "nitrogen": 0}, "what": "one periodic stack of amorphous Sm₀.₇Mg₀.₃O₁.₃₅ and GaN(0001), with two interfaces", "formula": "Ga120Mg14Sm32H18N120O71", "method": "Quenched from the melt with the learned potential PET-MAD, and partly relaxed in r²SCAN (our DFT code) with the channel's inner planes held. The barriers use this stack's line-up, HSE06 edges for the channel, and dielectric-dependent PBE0 edges for the vibrating glass. The channel is two mirrored halves, whose backs are capped with hydrogen and face each other across a gap.", "check_against_measurements": {"summary": "Barriers for holes were compared with 18 photoemission values from three groups, mostly of simple oxides on GaN. A change of insulator within one group's values was 0.63 eV off, against 1.03 eV for predicting no change, but among the metal oxides alone it was hardly better than predicting no change. Barriers for electrons failed the same check (1.6 eV off, no better than no change), and oxynitrides, the interface's own dipole and the other properties are unchecked.", "properties": {"barrier for holes": {"bar": "missed, with an error in a change of 0.63 eV, where 0.5 was allowed and predicting no change gives 1.03", "least_change_taken_as_resolved": "0.65 eV"}}, "failed": {"barrier for electrons": "an error in a change of 1.63 eV, against a bar of 0.50 and 1.60 for predicting no change"}}, "known_limit": "Against 12 measured cases on GaN and SiC, ten of this method's conduction edges were within about 0.8 eV, as often high as low. MgO's was about 3 eV too low, and that of an oxide of Al and Ti 1.5 eV too high. So a change in the barrier for electrons between insulators was no better than predicting none. Where our DFT code holds a lanthanide's 4f shell in the core, it uses pslibrary's PAW files with an added f projector. That projector was set by agreement with VASP, so a repeat in VASP isn't wholly independent.", "caveats": ["The learned potential treated Sm as Y. DFT has Sm with its 4f shell in the core, so the edges leave out any 4f levels.", "By our own rule, a cell is partly crystallised if its cations' strongest Bragg peak is over half a perfect crystal's. Glassy ones have 0.15 to 0.4 of it, and some lie between.", "The hybrid's gaps of these glasses can miss those of real films by about 2 eV either way. Silica's is 9.9 eV against a measured 8.9 (Afanas'ev and Stesmans, 2000), and MgO's barriers on GaN are 2.3 eV for holes and 0.1 for electrons, against a measured 1.2 and 2.8 (Supardan and colleagues, 2019)."], "quench_ps": 13.8, "partly_crystallised": false, "strongest_bragg_peak_of_the_cations": 0.264, "barriers_ev": {"electrons": 1.054, "holes": 1.115}, "r2scan_gap_at_one_k_point_ev": 2.02, "largest_force_left_ev_angstrom": 0.158, "structure_from_learned_potential": {"lattice_angstrom": [[9.567, 5.524, 0.0], [-9.567, 5.524, 0.0], [0.0, 0.0, 46.852]], "sites_fractional": [["Ga", 0.001, 0.4999, 0.5978], ["Ga", 0.1732, 0.8396, 0.5995], ["Ga", 0.0068, 0.0012, 0.6007], ["Ga", 0.1628, 0.3301, 0.5996], ["Ga", 0.3335, 0.6708, 0.5986], ["Ga", 0.336, 0.1729, 0.5986], ["Ga", 0.5023, 0.503, 0.5995], ["Ga", 0.6692, 0.8333, 0.5993], ["Ga", 0.5066, 0.0026, 0.5996], ["Ga", 0.6674, 0.3333, 0.5955], ["Ga", 0.8292, 0.6663, 0.6], ["Ga", 0.835, 0.1618, 0.5955], ["N", 0.1668, 0.6696, 0.5853], ["N", 0.3385, 0.0049, 0.5857], ["N", 0.1675, 0.1677, 0.585], ["N", 0.3325, 0.5001, 0.5864], ["N", 0.5034, 0.8343, 0.5852], ["N", 0.5011, 0.3379, 0.5845], ["N", 0.6666, 0.6671, 0.5852], ["N", 0.8374, 0.9948, 0.5847], ["N", 0.6687, 0.1656, 0.5837], ["N", 0.8357, 0.5039, 0.5847], ["N", 0.0013, 0.8322, 0.5865], ["N", 0.0012, 0.3344, 0.5844], ["Ga", 0.1669, 0.6674, 0.5435], ["Ga", 0.3342, 0.0007, 0.5439], ["Ga", 0.1662, 0.1665, 0.5436], ["Ga", 0.3333, 0.4999, 0.5441], ["Ga", 0.5008, 0.8338, 0.5437], ["Ga", 0.4994, 0.334, 0.5431], ["Ga", 0.6667, 0.6667, 0.5436], ["Ga", 0.834, 0.9982, 0.5433], ["Ga", 0.6663, 0.1657, 0.5427], ["Ga", 0.8342, 0.5015, 0.5432], ["Ga", 0.0, 0.8332, 0.5443], ["Ga", 0.0009, 0.3339, 0.543], ["N", 0.0, 0.5, 0.5298], ["N", 0.1667, 0.8333, 0.5298], ["N", 0.0, 0.0, 0.5298], ["N", 0.1667, 0.3333, 0.5298], ["N", 0.3333, 0.6667, 0.5298], ["N", 0.3333, 0.1667, 0.5298], ["N", 0.5, 0.5, 0.5298], ["N", 0.6667, 0.8333, 0.5298], ["N", 0.5, 0.0, 0.5298], ["N", 0.6667, 0.3333, 0.5298], ["N", 0.8333, 0.6667, 0.5298], ["N", 0.8333, 0.1667, 0.5298], ["Ga", 0.0, 0.5, 0.488], ["Ga", 0.1667, 0.8333, 0.488], ["Ga", 0.0, 0.0, 0.488], ["Ga", 0.1667, 0.3333, 0.488], ["Ga", 0.3333, 0.6667, 0.488], ["Ga", 0.3333, 0.1667, 0.488], ["Ga", 0.5, 0.5, 0.488], ["Ga", 0.6667, 0.8333, 0.488], ["Ga", 0.5, 0.0, 0.488], ["Ga", 0.6667, 0.3333, 0.488], ["Ga", 0.8333, 0.6667, 0.488], ["Ga", 0.8333, 0.1667, 0.488], ["N", 0.1667, 0.6667, 0.4743], ["N", 0.3333, 1.0, 0.4743], ["N", 0.1667, 0.1667, 0.4743], ["N", 0.3333, 0.5, 0.4743], ["N", 0.5, 0.8333, 0.4743], ["N", 0.5, 0.3333, 0.4743], ["N", 0.6667, 0.6667, 0.4743], ["N", 0.8333, 1.0, 0.4743], ["N", 0.6667, 0.1667, 0.4743], ["N", 0.8333, 0.5, 0.4743], ["N", 0.0, 0.8333, 0.4743], ["N", 1.0, 0.3333, 0.4743], ["Ga", 0.1667, 0.6667, 0.4326], ["Ga", 0.3333, 1.0, 0.4326], ["Ga", 0.1667, 0.1667, 0.4326], ["Ga", 0.3333, 0.5, 0.4326], ["Ga", 0.5, 0.8333, 0.4326], ["Ga", 0.5, 0.3333, 0.4326], ["Ga", 0.6667, 0.6667, 0.4326], ["Ga", 0.8333, 1.0, 0.4326], ["Ga", 0.6667, 0.1667, 0.4326], ["Ga", 0.8333, 0.5, 0.4326], ["Ga", 0.0, 0.8333, 0.4326], ["Ga", 1.0, 0.3333, 0.4326], ["N", 0.0, 0.5, 0.4189], ["N", 0.1667, 0.8333, 0.4189], ["N", 0.0, 0.0, 0.4189], ["N", 0.1667, 0.3333, 0.4189], ["N", 0.3333, 0.6667, 0.4189], ["N", 0.3333, 0.1667, 0.4189], ["N", 0.5, 0.5, 0.4189], ["N", 0.6667, 0.8333, 0.4189], ["N", 0.5, 0.0, 0.4189], ["N", 0.6667, 0.3333, 0.4189], ["N", 0.8333, 0.6667, 0.4189], ["N", 0.8333, 0.1667, 0.4189], ["Ga", 0.0, 0.5, 0.3771], ["Ga", 0.1667, 0.8333, 0.3771], ["Ga", 0.0, 0.0, 0.3771], ["Ga", 0.1667, 0.3333, 0.3771], ["Ga", 0.3333, 0.6667, 0.3771], ["Ga", 0.3333, 0.1667, 0.3771], ["Ga", 0.5, 0.5, 0.3771], ["Ga", 0.6667, 0.8333, 0.3771], ["Ga", 0.5, 0.0, 0.3771], ["Ga", 0.6667, 0.3333, 0.3771], ["Ga", 0.8333, 0.6667, 0.3771], ["Ga", 0.8333, 0.1667, 0.3771], ["N", 0.1667, 0.6667, 0.3635], ["N", 0.3333, 1.0, 0.3635], ["N", 0.1667, 0.1667, 0.3635], ["N", 0.3333, 0.5, 0.3635], ["N", 0.5, 0.8333, 0.3635], ["N", 0.5, 0.3333, 0.3635], ["N", 0.6667, 0.6667, 0.3635], ["N", 0.8333, 1.0, 0.3635], ["N", 0.6667, 0.1667, 0.3635], ["N", 0.8333, 0.5, 0.3635], ["N", 0.0, 0.8333, 0.3635], ["N", 1.0, 0.3333, 0.3635], ["H", 0.3333, 1.0, 0.3417], ["H", 0.1667, 0.1667, 0.3417], ["H", 0.3333, 0.5, 0.3417], ["H", 0.5, 0.8333, 0.3417], ["H", 0.6667, 0.6667, 0.3417], ["H", 0.6667, 0.1667, 0.3417], ["H", 0.8333, 0.5, 0.3417], ["H", 0.0, 0.8333, 0.3417], ["H", 1.0, 0.3333, 0.3417], ["Ga", 0.0062, 0.503, 0.9982], ["Ga", 0.1651, 0.8289, 0.9992], ["Ga", 0.013, 0.0046, 0.9965], ["Ga", 0.175, 0.3378, 0.9973], ["Ga", 0.3376, 0.6657, 0.0008], ["Ga", 0.3355, 0.167, 0.0077], ["Ga", 0.5025, 0.5009, 0.9996], ["Ga", 0.6704, 0.8354, 0.0065], ["Ga", 0.5052, 0.0071, 0.0001], ["Ga", 0.6743, 0.3434, 0.0007], ["Ga", 0.8421, 0.6761, 0.0002], ["Ga", 0.8304, 0.17, 0.9971], ["N", 0.172, 0.6676, 0.0142], ["N", 0.3336, 0.9983, 0.0139], ["N", 0.1705, 0.1722, 0.0138], ["N", 0.3367, 0.4993, 0.0139], ["N", 0.5049, 0.8391, 0.0143], ["N", 0.5028, 0.3355, 0.0146], ["N", 0.6689, 0.6671, 0.0142], ["N", 0.8409, 0.0047, 0.0108], ["N", 0.6699, 0.1726, 0.0139], ["N", 0.8418, 0.5083, 0.0137], ["N", 0.0072, 0.8408, 0.0142], ["N", 0.0033, 0.3311, 0.0118], ["Ga", 0.1665, 0.6661, 0.0552], ["Ga", 0.3327, 0.9975, 0.0561], ["Ga", 0.1651, 0.1677, 0.0558], ["Ga", 0.333, 0.4991, 0.0552], ["Ga", 0.4991, 0.8337, 0.0562], ["Ga", 0.502, 0.3351, 0.0564], ["Ga", 0.6671, 0.6652, 0.0561], ["Ga", 0.8368, 0.0032, 0.0549], ["Ga", 0.6677, 0.1677, 0.0552], ["Ga", 0.8357, 0.5016, 0.0551], ["Ga", 0.0013, 0.8346, 0.0552], ["Ga", 0.0008, 0.3335, 0.054], ["N", 0.0, 0.5, 0.0691], ["N", 0.1667, 0.8333, 0.0691], ["N", 0.0, 0.0, 0.0691], ["N", 0.1667, 0.3333, 0.0691], ["N", 0.3333, 0.6667, 0.0691], ["N", 0.3333, 0.1667, 0.0691], ["N", 0.5, 0.5, 0.0691], ["N", 0.6667, 0.8333, 0.0691], ["N", 0.5, 0.0, 0.0691], ["N", 0.6667, 0.3333, 0.0691], ["N", 0.8333, 0.6667, 0.0691], ["N", 0.8333, 0.1667, 0.0691], ["Ga", 0.0, 0.5, 0.1109], ["Ga", 0.1667, 0.8333, 0.1109], ["Ga", 0.0, 0.0, 0.1109], ["Ga", 0.1667, 0.3333, 0.1109], ["Ga", 0.3333, 0.6667, 0.1109], ["Ga", 0.3333, 0.1667, 0.1109], ["Ga", 0.5, 0.5, 0.1109], ["Ga", 0.6667, 0.8333, 0.1109], ["Ga", 0.5, 0.0, 0.1109], ["Ga", 0.6667, 0.3333, 0.1109], ["Ga", 0.8333, 0.6667, 0.1109], ["Ga", 0.8333, 0.1667, 0.1109], ["N", 0.1667, 0.6667, 0.1245], ["N", 0.3333, 1.0, 0.1245], ["N", 0.1667, 0.1667, 0.1245], ["N", 0.3333, 0.5, 0.1245], ["N", 0.5, 0.8333, 0.1245], ["N", 0.5, 0.3333, 0.1245], ["N", 0.6667, 0.6667, 0.1245], ["N", 0.8333, 1.0, 0.1245], ["N", 0.6667, 0.1667, 0.1245], ["N", 0.8333, 0.5, 0.1245], ["N", 0.0, 0.8333, 0.1245], ["N", 1.0, 0.3333, 0.1245], ["Ga", 0.1667, 0.6667, 0.1663], ["Ga", 0.3333, 1.0, 0.1663], ["Ga", 0.1667, 0.1667, 0.1663], ["Ga", 0.3333, 0.5, 0.1663], ["Ga", 0.5, 0.8333, 0.1663], ["Ga", 0.5, 0.3333, 0.1663], ["Ga", 0.6667, 0.6667, 0.1663], ["Ga", 0.8333, 1.0, 0.1663], ["Ga", 0.6667, 0.1667, 0.1663], ["Ga", 0.8333, 0.5, 0.1663], ["Ga", 0.0, 0.8333, 0.1663], ["Ga", 1.0, 0.3333, 0.1663], ["N", 0.0, 0.5, 0.18], ["N", 0.1667, 0.8333, 0.18], ["N", 0.0, 0.0, 0.18], ["N", 0.1667, 0.3333, 0.18], ["N", 0.3333, 0.6667, 0.18], ["N", 0.3333, 0.1667, 0.18], ["N", 0.5, 0.5, 0.18], ["N", 0.6667, 0.8333, 0.18], ["N", 0.5, 0.0, 0.18], ["N", 0.6667, 0.3333, 0.18], ["N", 0.8333, 0.6667, 0.18], ["N", 0.8333, 0.1667, 0.18], ["Ga", 0.0, 0.5, 0.2217], ["Ga", 0.1667, 0.8333, 0.2217], ["Ga", 0.0, 0.0, 0.2217], ["Ga", 0.1667, 0.3333, 0.2217], ["Ga", 0.3333, 0.6667, 0.2217], ["Ga", 0.3333, 0.1667, 0.2217], ["Ga", 0.5, 0.5, 0.2217], ["Ga", 0.6667, 0.8333, 0.2217], ["Ga", 0.5, 0.0, 0.2217], ["Ga", 0.6667, 0.3333, 0.2217], ["Ga", 0.8333, 0.6667, 0.2217], ["Ga", 0.8333, 0.1667, 0.2217], ["N", 0.1667, 0.6667, 0.2354], ["N", 0.3333, 1.0, 0.2354], ["N", 0.1667, 0.1667, 0.2354], ["N", 0.3333, 0.5, 0.2354], ["N", 0.5, 0.8333, 0.2354], ["N", 0.5, 0.3333, 0.2354], ["N", 0.6667, 0.6667, 0.2354], ["N", 0.8333, 1.0, 0.2354], ["N", 0.6667, 0.1667, 0.2354], ["N", 0.8333, 0.5, 0.2354], ["N", 0.0, 0.8333, 0.2354], ["N", 1.0, 0.3333, 0.2354], ["H", 0.3333, 1.0, 0.2572], ["H", 0.1667, 0.1667, 0.2572], ["H", 0.3333, 0.5, 0.2572], ["H", 0.5, 0.8333, 0.2572], ["H", 0.6667, 0.6667, 0.2572], ["H", 0.6667, 0.1667, 0.2572], ["H", 0.8333, 0.5, 0.2572], ["H", 0.0, 0.8333, 0.2572], ["H", 1.0, 0.3333, 0.2572], ["O", 0.1598, 0.324, 0.6391], ["Sm", 0.0024, 0.676, 0.6562], ["O", 0.5704, 0.6934, 0.8354], ["O", 0.6902, 0.3947, 0.9053], ["O", 0.4744, 0.3712, 0.8269], ["O", 0.443, 0.891, 0.7206], ["O", 0.8545, 0.6409, 0.8427], ["O", 0.9915, 0.4944, 0.6381], ["O", 0.3345, 0.678, 0.6378], ["O", 0.0432, 0.5252, 0.8442], ["O", 0.5821, 0.6917, 0.7531], ["O", 0.3601, 0.3727, 0.897], ["O", 0.6343, 0.9795, 0.7624], ["Mg", 0.2576, 0.0338, 0.8309], ["Sm", 0.559, 0.7892, 0.7935], ["Sm", 0.3445, 0.9538, 0.8892], ["O", 0.1428, 0.3352, 0.8469], ["O", 0.6694, 0.8289, 0.6396], ["Sm", 0.8166, 0.1916, 0.7738], ["O", 0.7129, 0.5082, 0.7714], ["O", 0.5911, 0.6626, 0.9108], ["Sm", 0.9994, 0.307, 0.9368], ["O", 0.789, 0.8428, 0.798], ["O", 0.3359, 0.6372, 0.8633], ["Sm", 0.6079, 0.1371, 0.7129], ["Sm", 0.4782, 0.2906, 0.7837], ["Sm", 0.8501, 0.9988, 0.6625], ["Sm", 0.8098, 0.4611, 0.8097], ["Sm", 0.3252, 0.5038, 0.6592], ["O", 0.8477, 0.1641, 0.8275], ["O", 0.8392, 0.1469, 0.6342], ["Mg", 0.7641, 0.7506, 0.8342], ["Mg", 0.1332, 0.2757, 0.734], ["O", 0.4268, 0.1163, 0.8531], ["Mg", 0.1519, 0.4805, 0.8739], ["O", 0.7284, 0.0535, 0.6924], ["O", 0.3197, 0.5822, 0.8009], ["Sm", 0.0207, 0.9985, 0.7872], ["O", 0.5698, 0.986, 0.8794], ["Mg", 0.5022, 0.8302, 0.6547], ["O", 0.0696, 0.0151, 0.8351], ["Sm", 0.001, 0.8327, 0.871], ["O", 0.8037, 0.1761, 0.9581], ["Mg", 0.0886, 0.6351, 0.9296], ["O", 0.4253, 0.1548, 0.913], ["O", 0.7162, 0.3415, 0.6894], ["Sm", 0.2247, 0.7334, 0.7222], ["Sm", 0.3128, 0.1523, 0.7193], ["O", 0.1621, 0.806, 0.9603], ["Sm", 0.8211, 0.3018, 0.6557], ["O", 0.3375, 0.32, 0.7504], ["Sm", 0.6194, 0.1156, 0.838], ["Sm", 0.9972, 0.8742, 0.7135], ["O", 0.7944, 0.8291, 0.6946], ["Sm", 0.5095, 0.3148, 0.8749], ["O", 0.5101, 0.5133, 0.64], ["O", 0.3387, 0.3455, 0.6888], ["O", 0.2115, 0.4906, 0.7316], ["O", 0.02, 0.4936, 0.9601], ["Mg", 0.0286, 0.8507, 0.9404], ["Sm", 0.2497, 0.7126, 0.8285], ["O", 0.038, 0.1859, 0.9034], ["O", 0.6681, 0.3257, 0.6341], ["Sm", 0.3992, 0.963, 0.7687], ["Mg", 0.3467, 0.8304, 0.9491], ["O", 0.9421, 0.679, 0.9087], ["Mg", 0.3562, 0.0213, 0.6519], ["O", 0.9946, 0.6598, 0.7034], ["O", 0.1393, 0.965, 0.9042], ["O", 0.6298, 0.5222, 0.7019], ["O", 0.2106, 0.9254, 0.7259], ["Sm", 0.7901, 0.4836, 0.7253], ["O", 0.8188, 0.6647, 0.6402], ["Sm", 0.537, 0.3496, 0.666], ["O", 0.7198, 0.3392, 0.8504], ["Sm", 0.5805, 0.7927, 0.8774], ["O", 0.197, 0.34, 0.9571], ["O", 0.4557, 0.9027, 0.8123], ["O", 0.8535, 0.7191, 0.9625], ["O", 0.1835, 0.8511, 0.6398], ["Sm", 0.6218, 0.1998, 0.9356], ["Mg", 0.7549, 0.7026, 0.768], ["Sm", 0.3897, 0.54, 0.9317], ["O", 0.2808, 0.0637, 0.7901], ["O", 0.9416, 0.829, 0.7557], ["Mg", 0.0129, 0.357, 0.8234], ["O", 0.5143, 0.5041, 0.9611], ["Mg", 0.6699, 0.674, 0.6659], ["O", 0.1954, 0.8523, 0.8512], ["Sm", 0.9696, 0.1137, 0.8598], ["O", 0.3418, 0.1817, 0.638], ["O", 0.2308, 0.7337, 0.7677], ["Sm", 0.7051, 0.5625, 0.9343], ["Sm", 0.8787, 0.4969, 0.8779], ["O", 0.4919, 0.0111, 0.9614], ["O", 0.2787, 0.76, 0.9121], ["O", 0.4386, 0.1369, 0.6864], ["Sm", 0.6301, 0.8609, 0.7203], ["O", 0.795, 0.2974, 0.7383], ["O", 0.3677, 0.6778, 0.9627], ["Sm", 0.2147, 0.1724, 0.9229], ["O", 0.0271, 0.0135, 0.6401], ["O", 0.4841, 0.1662, 0.7464], ["Mg", 0.1725, 0.5305, 0.771], ["O", 0.5042, 0.9928, 0.6388], ["Sm", 0.3681, 0.4838, 0.836], ["Mg", 0.1833, 0.18, 0.6593], ["O", 0.074, 0.0292, 0.9597], ["O", 0.0948, 0.1067, 0.703], ["O", 0.8188, 0.8808, 0.8674], ["O", 0.4848, 0.6854, 0.689], ["O", 0.0263, 0.4593, 0.9039], ["O", 0.0071, 0.165, 0.7658], ["Sm", 0.4431, 0.513, 0.7243], ["O", 0.6695, 0.3684, 0.9627], ["O", 0.6495, 0.2365, 0.7968], ["O", 0.9768, 0.424, 0.7883]]}, "structure_after_r2scan": {"lattice_angstrom": [[9.567, 5.524, 0.0], [-9.567, 5.524, 0.0], [0.0, 0.0, 46.852]], "sites_fractional": [["Ga", 0.0034, 0.5011, 0.5973], ["Ga", 0.1739, 0.8394, 0.5987], ["Ga", 0.0077, 0.9992, 0.5991], ["Ga", 0.1584, 0.3257, 0.5987], ["Ga", 0.3345, 0.6734, 0.5984], ["Ga", 0.337, 0.1715, 0.5973], ["Ga", 0.5013, 0.5021, 0.5986], ["Ga", 0.6666, 0.8331, 0.6001], ["Ga", 0.5071, 0.0027, 0.5987], ["Ga", 0.673, 0.3328, 0.5961], ["Ga", 0.8262, 0.6651, 0.5988], ["Ga", 0.832, 0.1601, 0.5953], ["N", 0.168, 0.67, 0.5846], ["N", 0.3383, 0.0039, 0.5848], ["N", 0.1685, 0.1672, 0.5841], ["N", 0.3296, 0.4985, 0.5866], ["N", 0.5038, 0.8347, 0.5847], ["N", 0.5054, 0.338, 0.5847], ["N", 0.6643, 0.6678, 0.5848], ["N", 0.8369, 0.9933, 0.5847], ["N", 0.6684, 0.1651, 0.583], ["N", 0.8379, 0.5049, 0.5844], ["N", 0.0007, 0.8294, 0.5858], ["N", 0.9986, 0.3329, 0.5842], ["Ga", 0.1671, 0.6676, 0.5433], ["Ga", 0.3342, 0.0003, 0.5435], ["Ga", 0.1665, 0.1666, 0.5431], ["Ga", 0.3326, 0.4997, 0.5442], ["Ga", 0.5011, 0.8338, 0.5435], ["Ga", 0.5006, 0.3342, 0.5433], ["Ga", 0.6665, 0.6673, 0.5435], ["Ga", 0.8336, 0.9977, 0.5434], ["Ga", 0.6661, 0.1658, 0.5424], ["Ga", 0.8343, 0.5014, 0.5432], ["Ga", 0.0, 0.8327, 0.544], ["Ga", 0.0002, 0.3336, 0.5429], ["N", 0.0, 0.5, 0.5298], ["N", 0.1667, 0.8333, 0.5298], ["N", 0.0, 0.0, 0.5298], ["N", 0.1667, 0.3333, 0.5298], ["N", 0.3333, 0.6667, 0.5298], ["N", 0.3333, 0.1667, 0.5298], ["N", 0.5, 0.5, 0.5298], ["N", 0.6667, 0.8333, 0.5298], ["N", 0.5, 0.0, 0.5298], ["N", 0.6667, 0.3333, 0.5298], ["N", 0.8333, 0.6667, 0.5298], ["N", 0.8333, 0.1667, 0.5298], ["Ga", 0.0, 0.5, 0.488], ["Ga", 0.1667, 0.8333, 0.488], ["Ga", 0.0, 0.0, 0.488], ["Ga", 0.1667, 0.3333, 0.488], ["Ga", 0.3333, 0.6667, 0.488], ["Ga", 0.3333, 0.1667, 0.488], ["Ga", 0.5, 0.5, 0.488], ["Ga", 0.6667, 0.8333, 0.488], ["Ga", 0.5, 0.0, 0.488], ["Ga", 0.6667, 0.3333, 0.488], ["Ga", 0.8333, 0.6667, 0.488], ["Ga", 0.8333, 0.1667, 0.488], ["N", 0.1667, 0.6667, 0.4743], ["N", 0.3333, 1.0, 0.4743], ["N", 0.1667, 0.1667, 0.4743], ["N", 0.3333, 0.5, 0.4743], ["N", 0.5, 0.8333, 0.4743], ["N", 0.5, 0.3333, 0.4743], ["N", 0.6667, 0.6667, 0.4743], ["N", 0.8333, 1.0, 0.4743], ["N", 0.6667, 0.1667, 0.4743], ["N", 0.8333, 0.5, 0.4743], ["N", 0.0, 0.8333, 0.4743], ["N", 1.0, 0.3333, 0.4743], ["Ga", 0.1667, 0.6667, 0.4326], ["Ga", 0.3333, 1.0, 0.4326], ["Ga", 0.1667, 0.1667, 0.4326], ["Ga", 0.3333, 0.5, 0.4326], ["Ga", 0.5, 0.8333, 0.4326], ["Ga", 0.5, 0.3333, 0.4326], ["Ga", 0.6667, 0.6667, 0.4326], ["Ga", 0.8333, 1.0, 0.4326], ["Ga", 0.6667, 0.1667, 0.4326], ["Ga", 0.8333, 0.5, 0.4326], ["Ga", 0.0, 0.8333, 0.4326], ["Ga", 1.0, 0.3333, 0.4326], ["N", 0.0, 0.5, 0.4189], ["N", 0.1667, 0.8333, 0.4189], ["N", 0.0, 0.0, 0.4189], ["N", 0.1667, 0.3333, 0.4189], ["N", 0.3333, 0.6667, 0.4189], ["N", 0.3333, 0.1667, 0.4189], ["N", 0.5, 0.5, 0.4189], ["N", 0.6667, 0.8333, 0.4189], ["N", 0.5, 0.0, 0.4189], ["N", 0.6667, 0.3333, 0.4189], ["N", 0.8333, 0.6667, 0.4189], ["N", 0.8333, 0.1667, 0.4189], ["Ga", 0.0, 0.5, 0.3771], ["Ga", 0.1667, 0.8333, 0.3771], ["Ga", 0.0, 0.0, 0.3771], ["Ga", 0.1667, 0.3333, 0.3771], ["Ga", 0.3333, 0.6667, 0.3771], ["Ga", 0.3333, 0.1667, 0.3771], ["Ga", 0.5, 0.5, 0.3771], ["Ga", 0.6667, 0.8333, 0.3771], ["Ga", 0.5, 0.0, 0.3771], ["Ga", 0.6667, 0.3333, 0.3771], ["Ga", 0.8333, 0.6667, 0.3771], ["Ga", 0.8333, 0.1667, 0.3771], ["N", 0.1667, 0.6667, 0.3635], ["N", 0.3333, 1.0, 0.3635], ["N", 0.1667, 0.1667, 0.3635], ["N", 0.3333, 0.5, 0.3635], ["N", 0.5, 0.8333, 0.3635], ["N", 0.5, 0.3333, 0.3635], ["N", 0.6667, 0.6667, 0.3635], ["N", 0.8333, 1.0, 0.3635], ["N", 0.6667, 0.1667, 0.3635], ["N", 0.8333, 0.5, 0.3635], ["N", 0.0, 0.8333, 0.3635], ["N", 1.0, 0.3333, 0.3635], ["H", 0.3333, 1.0, 0.3417], ["H", 0.1667, 0.1667, 0.3417], ["H", 0.3333, 0.5, 0.3417], ["H", 0.5, 0.8333, 0.3417], ["H", 0.6667, 0.6667, 0.3417], ["H", 0.6667, 0.1667, 0.3417], ["H", 0.8333, 0.5, 0.3417], ["H", 0.0, 0.8333, 0.3417], ["H", 1.0, 0.3333, 0.3417], ["Ga", 0.0007, 0.4999, 0.9995], ["Ga", 0.1583, 0.8259, 0.9993], ["Ga", 0.006, 0.0009, 0.9984], ["Ga", 0.1681, 0.3346, 0.9984], ["Ga", 0.3344, 0.6654, 0.0025], ["Ga", 0.3316, 0.1649, 0.0075], ["Ga", 0.4943, 0.4966, 0.0003], ["Ga", 0.6656, 0.8318, 0.0063], ["Ga", 0.4981, 0.0017, 0.9993], ["Ga", 0.6679, 0.3378, 1.0], ["Ga", 0.8355, 0.6721, 0.0011], ["Ga", 0.8232, 0.164, 0.9984], ["N", 0.167, 0.6659, 0.0146], ["N", 0.3277, 0.9951, 0.0138], ["N", 0.1667, 0.1699, 0.0144], ["N", 0.3304, 0.4968, 0.0147], ["N", 0.5025, 0.8385, 0.0149], ["N", 0.4986, 0.3331, 0.0147], ["N", 0.6621, 0.6633, 0.0145], ["N", 0.8355, 0.0006, 0.0121], ["N", 0.6619, 0.1674, 0.014], ["N", 0.8351, 0.5037, 0.0139], ["N", 0.0015, 0.8365, 0.0149], ["N", 0.9968, 0.3274, 0.0126], ["Ga", 0.1658, 0.6662, 0.0555], ["Ga", 0.3322, 0.9972, 0.0558], ["Ga", 0.1651, 0.1677, 0.0559], ["Ga", 0.3323, 0.4987, 0.0556], ["Ga", 0.4993, 0.8343, 0.0563], ["Ga", 0.5016, 0.3348, 0.0562], ["Ga", 0.6663, 0.665, 0.0562], ["Ga", 0.8356, 0.0022, 0.0551], ["Ga", 0.6662, 0.1669, 0.0551], ["Ga", 0.8343, 0.5006, 0.0551], ["Ga", 0.0008, 0.834, 0.0555], ["Ga", 0.9999, 0.3328, 0.0544], ["N", 0.0, 0.5, 0.0691], ["N", 0.1667, 0.8333, 0.0691], ["N", 0.0, 0.0, 0.0691], ["N", 0.1667, 0.3333, 0.0691], ["N", 0.3333, 0.6667, 0.0691], ["N", 0.3333, 0.1667, 0.0691], ["N", 0.5, 0.5, 0.0691], ["N", 0.6667, 0.8333, 0.0691], ["N", 0.5, 0.0, 0.0691], ["N", 0.6667, 0.3333, 0.0691], ["N", 0.8333, 0.6667, 0.0691], ["N", 0.8333, 0.1667, 0.0691], ["Ga", 0.0, 0.5, 0.1109], ["Ga", 0.1667, 0.8333, 0.1109], ["Ga", 0.0, 0.0, 0.1109], ["Ga", 0.1667, 0.3333, 0.1109], ["Ga", 0.3333, 0.6667, 0.1109], ["Ga", 0.3333, 0.1667, 0.1109], ["Ga", 0.5, 0.5, 0.1109], ["Ga", 0.6667, 0.8333, 0.1109], ["Ga", 0.5, 0.0, 0.1109], ["Ga", 0.6667, 0.3333, 0.1109], ["Ga", 0.8333, 0.6667, 0.1109], ["Ga", 0.8333, 0.1667, 0.1109], ["N", 0.1667, 0.6667, 0.1245], ["N", 0.3333, 1.0, 0.1245], ["N", 0.1667, 0.1667, 0.1245], ["N", 0.3333, 0.5, 0.1245], ["N", 0.5, 0.8333, 0.1245], ["N", 0.5, 0.3333, 0.1245], ["N", 0.6667, 0.6667, 0.1245], ["N", 0.8333, 1.0, 0.1245], ["N", 0.6667, 0.1667, 0.1245], ["N", 0.8333, 0.5, 0.1245], ["N", 0.0, 0.8333, 0.1245], ["N", 1.0, 0.3333, 0.1245], ["Ga", 0.1667, 0.6667, 0.1663], ["Ga", 0.3333, 1.0, 0.1663], ["Ga", 0.1667, 0.1667, 0.1663], ["Ga", 0.3333, 0.5, 0.1663], ["Ga", 0.5, 0.8333, 0.1663], ["Ga", 0.5, 0.3333, 0.1663], ["Ga", 0.6667, 0.6667, 0.1663], ["Ga", 0.8333, 1.0, 0.1663], ["Ga", 0.6667, 0.1667, 0.1663], ["Ga", 0.8333, 0.5, 0.1663], ["Ga", 0.0, 0.8333, 0.1663], ["Ga", 1.0, 0.3333, 0.1663], ["N", 0.0, 0.5, 0.18], ["N", 0.1667, 0.8333, 0.18], ["N", 0.0, 0.0, 0.18], ["N", 0.1667, 0.3333, 0.18], ["N", 0.3333, 0.6667, 0.18], ["N", 0.3333, 0.1667, 0.18], ["N", 0.5, 0.5, 0.18], ["N", 0.6667, 0.8333, 0.18], ["N", 0.5, 0.0, 0.18], ["N", 0.6667, 0.3333, 0.18], ["N", 0.8333, 0.6667, 0.18], ["N", 0.8333, 0.1667, 0.18], ["Ga", 0.0, 0.5, 0.2217], ["Ga", 0.1667, 0.8333, 0.2217], ["Ga", 0.0, 0.0, 0.2217], ["Ga", 0.1667, 0.3333, 0.2217], ["Ga", 0.3333, 0.6667, 0.2217], ["Ga", 0.3333, 0.1667, 0.2217], ["Ga", 0.5, 0.5, 0.2217], ["Ga", 0.6667, 0.8333, 0.2217], ["Ga", 0.5, 0.0, 0.2217], ["Ga", 0.6667, 0.3333, 0.2217], ["Ga", 0.8333, 0.6667, 0.2217], ["Ga", 0.8333, 0.1667, 0.2217], ["N", 0.1667, 0.6667, 0.2354], ["N", 0.3333, 1.0, 0.2354], ["N", 0.1667, 0.1667, 0.2354], ["N", 0.3333, 0.5, 0.2354], ["N", 0.5, 0.8333, 0.2354], ["N", 0.5, 0.3333, 0.2354], ["N", 0.6667, 0.6667, 0.2354], ["N", 0.8333, 1.0, 0.2354], ["N", 0.6667, 0.1667, 0.2354], ["N", 0.8333, 0.5, 0.2354], ["N", 0.0, 0.8333, 0.2354], ["N", 1.0, 0.3333, 0.2354], ["H", 0.3333, 1.0, 0.2572], ["H", 0.1667, 0.1667, 0.2572], ["H", 0.3333, 0.5, 0.2572], ["H", 0.5, 0.8333, 0.2572], ["H", 0.6667, 0.6667, 0.2572], ["H", 0.6667, 0.1667, 0.2572], ["H", 0.8333, 0.5, 0.2572], ["H", 0.0, 0.8333, 0.2572], ["H", 1.0, 0.3333, 0.2572], ["O", 0.1393, 0.3067, 0.6383], ["Sm", 0.997, 0.6784, 0.6551], ["O", 0.5473, 0.6798, 0.8352], ["O", 0.6701, 0.3813, 0.9058], ["O", 0.3818, 0.3066, 0.8286], ["O", 0.4549, 0.8862, 0.6997], ["O", 0.8349, 0.6533, 0.8411], ["O", 0.0124, 0.5042, 0.6374], ["O", 0.3363, 0.6875, 0.6372], ["O", 0.0245, 0.5464, 0.8436], ["O", 0.5692, 0.6899, 0.752], ["O", 0.3371, 0.3736, 0.8956], ["O", 0.6064, 0.9826, 0.7564], ["Mg", 0.2571, 0.0853, 0.8319], ["Sm", 0.5137, 0.7654, 0.7925], ["Sm", 0.3171, 0.9329, 0.8892], ["O", 0.1207, 0.369, 0.8557], ["O", 0.6603, 0.8277, 0.6402], ["Sm", 0.8035, 0.1833, 0.7749], ["O", 0.6823, 0.5062, 0.7731], ["O", 0.5718, 0.6589, 0.9106], ["Sm", 0.9805, 0.295, 0.9371], ["O", 0.7649, 0.8501, 0.7966], ["O", 0.3269, 0.6846, 0.8603], ["Sm", 0.6088, 0.1351, 0.7121], ["Sm", 0.4589, 0.3014, 0.7836], ["Sm", 0.8614, 0.9967, 0.6621], ["Sm", 0.8015, 0.4657, 0.8084], ["Sm", 0.3115, 0.4994, 0.6575], ["O", 0.8484, 0.2038, 0.8264], ["O", 0.8248, 0.1355, 0.6334], ["Mg", 0.7429, 0.7597, 0.8328], ["Mg", 0.1177, 0.2687, 0.7322], ["O", 0.4094, 0.1012, 0.855], ["Mg", 0.1489, 0.5456, 0.8782], ["O", 0.7704, 0.0833, 0.6945], ["O", 0.2772, 0.5492, 0.8038], ["Sm", 0.011, 0.9972, 0.788], ["O", 0.5693, 0.009, 0.8878], ["Mg", 0.494, 0.8387, 0.6571], ["O", 0.0598, 0.0407, 0.8367], ["Sm", 0.9795, 0.8471, 0.8712], ["O", 0.7868, 0.1549, 0.9599], ["Mg", 0.0525, 0.6197, 0.9315], ["O", 0.4033, 0.1447, 0.9136], ["O", 0.7257, 0.3456, 0.6898], ["Sm", 0.2436, 0.73, 0.7175], ["Sm", 0.3047, 0.1497, 0.7173], ["O", 0.1431, 0.795, 0.9604], ["Sm", 0.853, 0.3057, 0.659], ["O", 0.3078, 0.309, 0.7497], ["Sm", 0.6077, 0.1187, 0.8387], ["Sm", 0.9956, 0.8613, 0.7151], ["O", 0.7917, 0.8144, 0.6939], ["Sm", 0.4844, 0.3043, 0.8764], ["O", 0.5031, 0.5105, 0.6385], ["O", 0.3286, 0.3335, 0.6865], ["O", 0.1961, 0.4833, 0.728], ["O", 0.0082, 0.4872, 0.9617], ["Mg", 0.009, 0.8429, 0.9417], ["Sm", 0.2218, 0.7271, 0.8239], ["O", 0.0174, 0.1595, 0.9062], ["O", 0.6972, 0.3309, 0.6342], ["Sm", 0.3929, 0.9801, 0.7702], ["Mg", 0.321, 0.8107, 0.949], ["O", 0.9189, 0.6777, 0.9102], ["Mg", 0.3581, 0.0198, 0.651], ["O", 0.0048, 0.659, 0.7031], ["O", 0.1269, 0.9497, 0.907], ["O", 0.626, 0.5152, 0.701], ["O", 0.2221, 0.9188, 0.7286], ["Sm", 0.7901, 0.4899, 0.7265], ["O", 0.8059, 0.6605, 0.6386], ["Sm", 0.5474, 0.3504, 0.6635], ["O", 0.6836, 0.3493, 0.8481], ["Sm", 0.567, 0.8032, 0.8787], ["O", 0.1824, 0.3334, 0.9585], ["O", 0.4524, 0.9116, 0.8135], ["O", 0.8381, 0.7148, 0.9639], ["O", 0.1867, 0.8526, 0.6386], ["Sm", 0.6083, 0.175, 0.9324], ["Mg", 0.7364, 0.7028, 0.7692], ["Sm", 0.3635, 0.537, 0.9319], ["O", 0.2553, 0.057, 0.7907], ["O", 0.9284, 0.8061, 0.7581], ["Mg", 0.028, 0.393, 0.8232], ["O", 0.489, 0.4898, 0.9618], ["Mg", 0.6569, 0.6699, 0.6644], ["O", 0.1701, 0.8628, 0.8505], ["Sm", 0.9563, 0.1385, 0.861], ["O", 0.3451, 0.1804, 0.6364], ["O", 0.2802, 0.7366, 0.7649], ["Sm", 0.684, 0.5509, 0.9355], ["Sm", 0.8537, 0.502, 0.8771], ["O", 0.4677, 0.9934, 0.9609], ["O", 0.2454, 0.7083, 0.913], ["O", 0.438, 0.1359, 0.6848], ["Sm", 0.6346, 0.8611, 0.7177], ["O", 0.7893, 0.3035, 0.7409], ["O", 0.367, 0.6823, 0.9649], ["Sm", 0.2052, 0.1649, 0.9259], ["O", 0.0364, 0.0069, 0.6379], ["O", 0.4807, 0.1812, 0.7454], ["Mg", 0.1682, 0.5235, 0.7685], ["O", 0.5067, 0.998, 0.6373], ["Sm", 0.3428, 0.4765, 0.8433], ["Mg", 0.1865, 0.1758, 0.6573], ["O", 0.0613, 0.0201, 0.9616], ["O", 0.08, 0.0894, 0.7], ["O", 0.7943, 0.8945, 0.8648], ["O", 0.482, 0.6683, 0.6881], ["O", 0.9918, 0.4486, 0.904], ["O", 0.9918, 0.1557, 0.7632], ["Sm", 0.4385, 0.505, 0.7227], ["O", 0.6555, 0.3522, 0.9621], ["O", 0.6199, 0.2252, 0.7963], ["O", 0.9799, 0.4443, 0.7867]]}, "definitions": "The barrier for holes is the channel's valence edge less the insulator's, and that for electrons is the insulator's conduction edge less the channel's. By our own rule, the glass's valence edge passes over one filled level for every 20 anions, which in oxides usually puts it 0.2 to 0.7 eV under the highest, and with nitrogen can put it further. Its conduction edge passes over up to as many empty levels that are spread over fewer than ten atoms.", "run_times": ["r²SCAN and HSE06 on the channel's crystal in our DFT code (4 atoms): 11 s on 16 vCPUs (Intel Xeon).", "melt, quench and vibrations of the glass with PET-MAD, 6 runs (101 atoms): 1,497 to 2,161 s each on 4 vCPUs (AMD EPYC).", "r²SCAN relaxation of the glass in our DFT code, 6 runs (101 atoms): 133 to 347 s each on 16 vCPUs (Intel Xeon).", "levels of the glass in our DFT code, once with HSE06 and twice with dielectric-dependent PBE0, 6 runs (101 atoms): 343 to 809 s each on 16 vCPUs (Intel Xeon).", "melt and quench of the insulator on the channel with PET-MAD, 10 runs (285 atoms): 1,226 to 1,801 s each on 16 vCPUs (AMD EPYC, Intel Xeon).", "r²SCAN relaxation of the stack in our DFT code, 10 runs (375 atoms): 490 to 1,207 s each on 16 vCPUs (Intel Xeon)."]}